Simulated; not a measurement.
{"formula": "ZrNi5", "space_group": "P6/mmm", "property": "electric field gradients and quadrupole couplings", "method": {"name": "r²SCAN", "program": "our DFT code", "known_error": "In our tests on 74 crystals, none a known magnet or with a U, 83 quadrupole couplings lay typically 10% from the measured ones, but small ones can be far off, and in four salts with nearly degenerate d orbitals Fe's Mössbauer splittings were mostly 1.6 to 3 times too large."}, "notes": ["The gradients are for atoms at rest. Vzz is the tensor's principal value of largest size. A coupling is the size of eQVzz/h, for the isotope's tabulated quadrupole moment Q (Stone, IAEA, INDC(NDS)-0833, 2021). A site's number counts its element's sites in the structure's order.", "The gradients are those of the magnetic state, whose order, uneven filling of the orbitals or slight distortion can give a site a gradient or an asymmetry that the structure's symmetry forbids. Where it makes a site's atoms differ, the largest is given. An NQR line leaves out the hyperfine field of that order, which would split it."], "caution": "Some of these results are doubtful; see the notes after them.", "values": {"sites": {"Zr": {"Vzz_1e21_V_per_m2": 9.61, "asymmetry": 0.0, "isotope": "91Zr", "quadrupole_coupling_size_MHz": 40.9, "highest_NQR_line_MHz": 12.3}, "Ni1": {"Vzz_1e21_V_per_m2": 0.22, "asymmetry": 0.0, "Vzz_axis": "along c", "isotope": "61Ni", "quadrupole_coupling_size_MHz": 0.869, "highest_NQR_line_MHz": 0.434}, "Ni2": {"Vzz_1e21_V_per_m2": -1.92, "asymmetry": 0.43, "Vzz_axis": "at right angles to c", "isotope": "61Ni", "quadrupole_coupling_size_MHz": 7.53, "highest_NQR_line_MHz": 3.88}}}, "structure": {"cell": {"a": 4.704, "c": 3.911}, "sites": [["Zr", "1a", 0, 0, 0], ["Ni", "2c", "1/3", "2/3", 0], ["Ni", "3g", 0.5, 0, 0.5]], "relaxed_in": "r²SCAN", "starting_structure": "a calculated one from the Alexandria database"}, "ground_state": {"method": "r²SCAN", "program": "our DFT code", "energy_above_hull_meV_per_atom": 30, "magnetic_order": "ferromagnetic"}, "repeats": [{"of": "a calculation of field gradients", "report": ["Electric field gradients at Ni, by VASP in r²SCAN, for the crystal at rest. Vzz is the tensor's principal value of largest size, in 10²¹ V/m², and η its asymmetry. C_Q is the size of eQVzz/h, for ⁶¹Ni, which has spin 3/2 and Q = +162 mb. Every atom is held where it was in our DFT code's calculation of the field gradients.", "Ni1: Vzz = −0.080 along c and η = 0, so ⁶¹Ni has C_Q = 0.313 MHz and its NQR line at 0.156 MHz.", "Ni2: Vzz = −2.23 at right angles to c and η = 0.54, so ⁶¹Ni has C_Q = 8.72 MHz and its NQR line at 4.57 MHz.", "Of these sites Ni2 counts, since its gradient is the largest.", "Vzz at other sites: Zr +9.44.", "In our tests in r²SCAN, gradients of over 10²¹ V/m² differed between the two codes by 2.5% in the median, and by 14% or more at one site in ten.", "The number of sites follows from the structure, which the repeat holds, so it isn't checked."]}], "notes_on_the_results": {"notes": ["By Löwdin's projections, Ni1's d orbitals hold 8.85 electrons, and dxy + dx²−y² − (dxz + dyz)/2 − dz² is +0.14, with z along the axis of Vzz; Ni2's d orbitals hold 8.83 electrons, and dxy + dx²−y² − (dxz + dyz)/2 − dz² is +0.07, with z along the axis of Vzz. These counts move charge from anions to cations, so they compare only between sites with like neighbours, and to about 0.03 electron. A positive imbalance makes Vzz more positive, but uneven p orbitals, which aren't counted, often outweigh it.", "The gradient at Ni1 and Ni2 is less sure than the known error says. In our repeats of gradients over 0.3 × 10²¹ V/m² that passed our other checks, our DFT code's and VASP's sizes differed by over a quarter at 17 of 48 sites of Ni and 12 of 44 of Ir, against 4% of all others.", "At Zr, a coarser mesh of k-points may change the gradient by up to a quarter, or by 0.04 × 10²¹ V/m² where it is small.", "The remaining notes are on the crystal's structure and ground state.", "The crystal lies 30 meV per atom above another structure of this formula, one from the Materials Project in space group F-43m.", "DFT often gives a metal weak moments that the real one lacks, so this one's may not be real."]}, "run_times": {"this_property": ["Our DFT code, r²SCAN single point with electric field gradients (6 atoms, 6,300 k-points, spin-polarised): 57 s on 16 vCPUs (Intel Xeon).", "Our DFT code, r²SCAN single point with electric field gradients (6 atoms, 3,136 k-points, spin-polarised): 69 s on 4 vCPUs (AMD EPYC).", "Our DFT code, r²SCAN single point (6 atoms, 1,404 k-points, spin-polarised): 53 s on 4 vCPUs (Intel Xeon).", "Together these used 23 vCPU-minutes."]}}